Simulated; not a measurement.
{"step": "cyclo[C(CH2CH3)CH2CH2CH2CH2CH2]* → cyclo[C(CH2CH3)CH2CH2CH2CH2CH]* + H*", "face": "Ru(10-11)", "about": "Part of a network of reactions for the thermal atomic layer deposition of Ru on itself. The slab was cut from the crystal at rev-vdW-DF2's lattice (a = 2.711, c = 4.276 Å), and is 6.5 Å thick, with its lowest 50% of atoms held. In rev-vdW-DF2 its surface energy is 10% above that of the lowest face that was tried, (0001). In rev-vdW-DF2's tests of this slab with Cl, CO and an adatom, a finer k-mesh than the energies' moved an energy of adsorption by up to 0.02 eV (1.0%), a wider cell (where the site was the same) by 0.008 eV (0.4%), and more held layers by 0.09 eV (4.8%), where the percentages are of those energies' mean size.", "method": "Plane-wave PAW DFT in our DFT code. rev-vdW-DF2 made the structures and vibrations, from starts that learned potentials proposed, and r²SCAN+rVV10, optB88-vdW and RPBE are single points on those structures. optB88-vdW is close kin to rev-vdW-DF2, so their agreement shows little, and RPBE has no dispersion, so it binds large fragments too weakly. A star marks what is adsorbed. Each fragment is alone in its cell on a clean face, where a film that grows is crowded and rough. Energies are electronic, with no zero-point energy unless they say so. The slab is Ru56, with its lowest 28 atoms held, in a cell of 0.93 nm² by 25 Å, with a dipole correction. Its k-mesh is 2×2 shifted for structures and 3×3 for energies, which are extrapolated from a Gaussian smearing of 0.2 eV. Each energy had a search for lower electronic states. rev-vdW-DF2's also tested for a magnet, and the other methods have spin only where it found one. Wavenumbers are with the slab held still, so by the reduced mass the stretch of a bond to one of its atoms is too low, by up to about half where that atom is much the lighter. Reactants and products are each at their lowest found, and apart, from runs that aren't among those timed here. Atoms count as bonded within 1.22 times the sum of their covalent radii plus 0.1 Å, and hollows of different stacking aren't told apart.", "search": "The learned potential PET-MAD began 18 scans and 40 guesses with the bonds half made, and refined the lowest, which it also tried at 24 other places. Another learned potential climbed from 32 copies of the lowest tops. DFT tried 3 of the lowest paths, and a lower one may exist. Moves between sites and conformers are taken to be faster than the step. One calculator jumped between all these structures, which is the likely cause of any warning on its trajectory's energy.", "known_errors": ["Against 15 barriers of small molecules on Ru, Rh, Ir and NiAl, derived from measurements (three are those of functionals that match molecular beams, one of them RPBE), the mean absolute error was 0.41 eV (46% of the mean size) in rev-vdW-DF2, 0.50 (55%) in r²SCAN+rVV10, 0.35 (39%) in optB88-vdW and 0.16 (18%) in RPBE. On average rev-vdW-DF2 put the 7 from the gas 0.56 eV (77%) too low, the 5 splittings on the surface 0.29 eV (31%) too low and the 3 recombinations 0.28 eV (22%) too high. In rev-vdW-DF2, 29 differences between them of over 0.2 eV (0.87 on average) were 58% off, and 86% had the right sign. So rev-vdW-DF2 missed our pass mark (0.2 eV and 25%, with differences under 50% off and 85% right in sign). RPBE met it. Trends between faces are barely tested. No measured case had a halogen, a precursor or a large ligand, or was on Mo or a silicide.", "A random 162 steps were searched again on PET-MAD alone, about three times as hard and from another seed. In rev-vdW-DF2 its top was over 0.1 eV lower (about 14% of a typical barrier) in 24, and that much higher in 11. Only 10 of the lower ones were converged saddles that lead to the products, and those were at most 0.5 eV lower.", "As a test of the program alone, VASP made r²SCAN+rVV10 single points on the same structures for 1099 steps of smaller fragments without spin. Its barriers differed from our DFT code's by a mean 0.004 eV (0.6% of their mean size), and by at most 0.03."], "outcome": "The top is a saddle that was converged on DFT's forces, with a negative curvature along its mode. DFT relaxations from its two sides gave the structures before and after it. Those could stop at 0.05 eV/Å, so either may be a shelf and no true minimum.", "top_above_the_reactants_eV": {"rev-vdW-DF2": 0.13, "r²SCAN+rVV10": 0.14, "optB88-vdW": 0.15, "RPBE": 0.24, "range": "0.11 eV, 67% of their mean size (0.02 eV without RPBE)"}, "reaction_energy_eV": {"rev-vdW-DF2": -0.7, "r²SCAN+rVV10": -0.81, "optB88-vdW": -0.59, "RPBE": -0.45, "range": "0.36 eV, 56% of their mean size (0.22 eV without RPBE)", "signs": "agree"}, "rates": {"about": "By transition-state theory, at kT/h over the highest in free energy of the top and the two sides, with no tunnelling, diffusion or count of equivalent paths. Where two fragments meet, a constant is per site, and is to be multiplied by both coverages. The adsorbate's atoms vibrate harmonically on a rigid slab, with imaginary modes and those under 50 cm⁻¹ raised to that, which understates the entropy of what is loosely bound.", "°C": [200, 300, 400], "forward": {"rev-vdW-DF2_zero_point_change_to_the_top_eV": -0.11, "rev-vdW-DF2_prefactor_over_the_top_at_300_°C_per_s": "1.4e+13", "log10_rate_constant_per_s": {"rev-vdW-DF2": [12.8, 12.9, 13.0], "r²SCAN+rVV10": [12.7, 12.8, 12.9], "optB88-vdW": [12.6, 12.7, 12.8], "RPBE": [11.6, 12.0, 12.2], "range": [1.2, 0.9, 0.8], "range_without_RPBE": [0.2, 0.2, 0.2]}}, "backward": {"rev-vdW-DF2_zero_point_change_to_the_top_eV": 0.02, "rev-vdW-DF2_prefactor_over_the_top_at_300_°C_per_s": "2.0e+13", "log10_rate_constant_per_s": {"rev-vdW-DF2": [4.2, 5.8, 7.0], "r²SCAN+rVV10": [2.9, 4.8, 6.1], "optB88-vdW": [5.1, 6.6, 7.6], "RPBE": [5.7, 7.0, 8.0], "range": [2.8, 2.2, 1.9], "range_without_RPBE": [2.2, 1.8, 1.5]}}}, "in_rev-vdW-DF2": {"apart": {"cyclo[C(CH2CH3)CH2CH2CH2CH2CH2]*": "C to 1 Ru (×2); H to 1 Ru (×2)", "cyclo[C(CH2CH3)CH2CH2CH2CH2CH]*": "H to 1 Ru (×3); C to 1 Ru (×2); C to 2 Ru", "H*": "H to 3 Ru"}, "along_the_path": {"before": {"eV_against_the_top_on_the_structures_mesh": -0.01, "parting_C21–H23_Å": 1.26, "bonded": "C to 1 Ru (×2); H to 1 Ru"}, "top": {"eV_against_the_top_on_the_structures_mesh": 0.0, "parting_C21–H23_Å": 1.39, "bonded": "C to 1 Ru (×2); H to 1 Ru"}, "after": {"eV_against_the_top_on_the_structures_mesh": -0.5, "parting_C21–H23_Å": 2.46, "bonded": "H to 1 Ru; C to 1 Ru (×2); H to 2 Ru"}}, "at_the_top": {"bonds_to_the_slab_Å": {"C8–Ru(s)": [2.2], "C21–Ru(s)": [2.32], "H23–Ru(s)": [1.76]}, "own_bonds_Å": {"C1–C5": 1.54, "C5–C8": 1.52, "C8–C9": 1.52, "C9–C12": 1.52, "C12–C15": 1.52, "C15–C18": 1.53, "C8–C21": 1.46, "C18–C21": 1.53, "C21–H23": 1.39}, "bader_charge_e": -0.12, "bader_charges_e": {"C1": 0.03, "C5": -0.02, "C8": -0.1, "C9": 0.04, "C12": 0.04, "C15": 0.05, "C18": 0.05, "C21": -0.09}, "work_function_eV": {"clean": 5.2, "with_it": 3.8}, "d_band_centre_of_the_bonded_atoms_when_clean_eV": -1.37, "largest_move_of_a_slab_atom_Å": 0.23, "wavenumbers_cm-1": "497i 40 55 63 78 107 128 173 198 213 275 311 338 396 421 459 561 568 654 725 779 800 842 860 902 910 950 1006 1015 1034 1048 1077 1093 1101 1135 1148 1197 1231 1237 1257 1275 1283 1308 1318 1324 1343 1346 1383 1389 1403 1429 1435 1443 1448 1580 2550 2649 2692 2799 2847 2890 2903 2937 2949 2962 2966 2970 3004 3018", "structure_Å": "C1 0.00 0.00 3.99; H2 0.60 -0.69 4.60; H3 0.48 0.99 4.03; H4 -1.00 0.09 4.43; C5 -0.06 -0.49 2.53; H6 0.96 -0.39 2.11; H7 -0.75 0.24 2.01; C8 -0.55 -1.90 2.30; C9 -1.95 -2.16 2.84; H10 -2.70 -1.62 2.23; H11 -2.01 -1.70 3.85; C12 -2.31 -3.63 2.98; H13 -3.28 -3.74 3.50; H14 -2.47 -4.10 1.98; C15 -1.21 -4.39 3.71; H16 -1.49 -5.44 3.87; H17 -1.07 -3.94 4.72; C18 0.12 -4.34 2.95; H19 0.95 -4.71 3.57; H20 0.07 -5.09 2.12; C21 0.47 -2.94 2.42; H22 1.42 -2.56 2.83; H23 1.15 -3.18 1.23; Ru(s) -0.13 -2.51 0.23"}}, "run_times": ["a search for a fragment's poses with the learned potential PET-MAD (79 atoms): 678 s on 16 vCPUs (AMD EPYC).", "a search for a step's saddles with the learned potential PET-MAD (79 atoms): 1,319 s on 16 vCPUs (AMD EPYC).", "rev-vdW-DF2 search for a saddle and its ends in our DFT code, with the learned potential PET-MAD choosing the steps (79 atoms): 1,459 s on 16 vCPUs (Intel Xeon).", "rev-vdW-DF2 relaxation of a slab in our DFT code (56 atoms): 27 s on 16 vCPUs (AMD EPYC).", "rev-vdW-DF2 single point on a slab in our DFT code, with a search for lower electronic states, 3 runs (56 to 79 atoms): 19 to 730 s each on 16 vCPUs (AMD EPYC, Intel Xeon).", "r²SCAN+rVV10 single point on a slab in our DFT code, with a search for lower electronic states, 2 runs (56 to 79 atoms): 107 to 381 s each on 16 vCPUs (AMD EPYC, Intel Xeon).", "optB88-vdW single point on a slab in our DFT code, with a search for lower electronic states, 2 runs (56 to 79 atoms): 68 to 97 s each on 16 vCPUs (Intel Xeon).", "RPBE single point on a slab in our DFT code, with a search for lower electronic states, 2 runs (56 to 79 atoms): 29 to 53 s each on 16 vCPUs (AMD EPYC).", "searches for saddles and their ends with a learned potential, and not DFT (79 atoms): 18 s on one shared H100.", "rev-vdW-DF2 force constants of an adsorbate by finite differences in our DFT code, 4 runs (79 atoms): 425 to 1,358 s each on 16 vCPUs (AMD EPYC, Intel Xeon)."]}